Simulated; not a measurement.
{"material": "amorphous Ga₃₆In₃₃Sn₃₁ oxide", "nominal_atomic_percent": {"Ga": 13.56, "In": 12.43, "O": 62.34, "Sn": 11.68}, "how_its_cells_were_made": "The learned potential PET-MAD-S 1.6 cooled 6 melts of about 100 atoms (starting temperature 3600 to 3900 K) at 80 to 86 K/ps, with its pressure corrected to DFT's, to 45% of their starting temperature, and then to 300 K in a few ps. VASP, in r²SCAN+rVV10 without spin, then relaxed each glass's atoms and volume at 0 K. Springs kept the hot anions from pairing. So fast a quench leaves more disorder than a real glass has, and the composition may really crystallise or unmix.", "cell": "Number 3 of 6. One cell's values scatter about the glass's.", "atoms_in_the_cell": {"Ga": 14, "In": 12, "O": 61, "Sn": 11}, "structure": {"method": "A learned potential's quench, last relaxed in r²SCAN+rVV10 by our DFT code.", "cubic_cell_side_angstrom": 10.807, "positions_angstrom": {"Ga": [[1.69, 4.71, 4.92], [10.44, 2.75, 8.43], [0.61, 8.48, 9.54], [4.85, 2.33, 10.24], [5.28, 1.49, 3.55], [3.94, 10.42, 5.71], [9.56, 4.65, 5.99], [7.69, 2.31, 9.51], [1.96, 1.54, 3.45], [5.88, 10.43, 7.99], [3.65, 10.06, 2.64], [4.3, 7.84, 6.78], [2.01, 2.97, 9.85], [6.03, 10.06, 10.69]], "In": [[7.33, 8.03, 2.0], [3.33, 3.83, 1.87], [0.86, 9.48, 6.27], [6.46, 5.91, 4.91], [8.96, 0.88, 6.59], [9.22, 5.6, 10.15], [0.77, 9.04, 2.78], [2.89, 10.38, 10.52], [7.72, 2.94, 4.0], [8.15, 8.18, 8.08], [9.49, 10.43, 10.67], [1.62, 6.2, 0.66]], "O": [[9.9, 2.88, 6.6], [6.32, 1.24, 10.13], [6.78, 1.03, 7.19], [0.41, 0.52, 7.11], [3.15, 1.67, 10.42], [9.14, 1.36, 8.86], [7.55, 9.99, 1.02], [8.56, 6.86, 3.65], [10.62, 4.92, 0.93], [7.14, 9.69, 9.07], [5.52, 4.73, 6.58], [4.44, 6.76, 5.31], [9.8, 6.41, 6.59], [9.85, 9.69, 1.94], [9.24, 1.29, 1.17], [2.9, 8.99, 6.28], [6.33, 4.48, 3.11], [0.27, 2.51, 10.26], [10.72, 8.69, 4.64], [3.91, 1.25, 6.75], [10.73, 4.98, 4.45], [4.72, 6.9, 8.39], [8.13, 3.69, 10.76], [0.87, 10.14, 10.25], [10.24, 4.61, 8.57], [5.17, 3.29, 0.96], [1.55, 2.89, 8.07], [1.23, 2.79, 2.26], [7.69, 9.36, 3.73], [3.68, 2.11, 2.98], [2.83, 5.13, 3.53], [5.69, 5.48, 10.43], [7.93, 4.48, 5.33], [2.86, 8.46, 3.12], [0.43, 6.6, 9.78], [4.71, 10.58, 4.03], [5.85, 7.12, 3.14], [7.74, 6.29, 8.83], [2.54, 4.43, 10.79], [7.32, 7.45, 6.16], [5.88, 8.2, 0.38], [9.55, 8.61, 9.66], [0.51, 7.03, 2.21], [2.64, 8.03, 10.47], [9.05, 3.8, 2.59], [8.93, 1.17, 4.43], [9.11, 9.54, 6.66], [7.21, 3.48, 8.17], [5.34, 9.41, 6.57], [2.08, 0.31, 4.97], [0.97, 8.09, 7.79], [1.94, 10.77, 2.31], [4.49, 10.41, 1.09], [5.87, 2.43, 4.99], [4.69, 3.35, 8.68], [6.85, 1.49, 2.64], [1.81, 2.88, 4.96], [3.7, 6.23, 1.39], [1.98, 5.44, 6.57], [4.58, 10.12, 9.3], [8.17, 6.17, 1.17]], "Sn": [[10.32, 2.92, 1.26], [3.92, 6.83, 3.37], [5.61, 2.69, 6.93], [8.77, 8.29, 5.06], [9.85, 5.69, 2.73], [8.39, 0.14, 2.71], [6.74, 4.58, 1.19], [6.07, 5.19, 8.44], [4.46, 7.13, 10.45], [0.59, 6.11, 7.74], [1.91, 1.7, 6.53]]}}, "density": {"method": "The volume that VASP's r²SCAN+rVV10 gave after the learned potential's quench.", "known_error": "It was 4% from the measured density (root mean square) in 45 oxide glasses and dense films.", "g_per_cm3": 6.1}, "thermal_conductivity": {"method": "Calculated by the harmonic theory of Allen and Feldman, in r²SCAN+rVV10 without spin, by our plane-wave PAW DFT code. That relaxed the cell's atoms again at its volume, to 0.003 eV/Å, and found its force constants by perturbation theory, at 500 eV and Γ. They were interpolated to 4×4×4 wavevectors, with the long-ranged forces of the Born charges. A mode's diffusivity sums its couplings to the others by the heat flux, and we gave that sum's delta function a Gaussian's standard deviation of 1.1 meV, which is four spacings of the lower half of the modes. The modes have Bose–Einstein statistics, and the structure is frozen at every temperature. Anharmonicity, the long free paths of sound waves, any electrons' heat and a film's interfaces are left out.", "known_error": "It usually reads low, and it failed its check on films. For about 55 bulk oxide glasses at room temperature, it gave a median 0.8 of the measured value, and 0.65 to 1.1 for eight in ten. About a quarter of those were measured as diffusivities, which we multiplied by our own heat capacities. For 19 oxide and nitride films the median was 0.8 too, but that range was 0.5 to 1.6, and it predicted the changes between one laboratory's films no better than assuming none. In–Zn and In–Ga–Zn oxides read 0.45 to 0.75, and no oxide of Hf or Zr could be checked. Other temperatures are nearly unchecked, and the cold values can be much lower still, as Si₃N₄'s was at 100 K.", "at_300_k_w_per_m_k": 0.782, "along_x_y_and_z_at_300_k_w_per_m_k": [0.736, 0.799, 0.812], "by_temperature_w_per_m_k": {"100 K": 0.443, "150 K": 0.58, "200 K": 0.673, "250 K": 0.737, "300 K": 0.782, "400 K": 0.838, "500 K": 0.869, "600 K": 0.887}}, "dielectric_response": {"method": "Perturbation theory in r²SCAN+rVV10 by our DFT code, on a shifted 2×2×2 mesh, with the ions' part from the harmonic modes at Γ. One soft mode can dominate that part in a cell.", "known_error": "These weren't themselves checked against measurements. In 356 oxide cells both constants were a median 2% above those of a method in VASP, whose static constant erred by about 25% against measured oxides. That one was 1.6 to 1.8 times too high for five of nine films with much La or Zr, and only 0.4 to 0.6 of the four highest measured constants, those of Nb₂O₅, SrTa₂O₆, LaLuO₃ and a bismuth borate.", "electronic_dielectric_constant": 4.05, "static_dielectric_constant": 13.3, "mean_born_charges_e": {"Ga": 2.95, "In": 3.36, "O": -2.04, "Sn": 3.9}}, "run_times": ["r²SCAN+rVV10 relaxation, perturbation theory with a field and Allen–Feldman sums in our DFT code (98 atoms): 660 s on 16 vCPUs (AMD EPYC)."]}